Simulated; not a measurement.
{"formula": "LaPd4Se2", "space_group": "P4_2/mnm", "property": "Bader charges", "method": {"name": "r²SCAN, with Bader's analysis of the density", "program": "our DFT code", "known_error": "In our tests on over 100 crystals, our DFT code's and VASP's mean charges of an element differed by 0.01 e in the median, and by about 0.3 e at most, in perchlorates, where our DFT code's match a calculation with all the electrons."}, "notes": ["A Bader charge is not an oxidation state: in a salt it's usually smaller, and in an alloy it also counts how the atoms share the space.", "Our own script averages the atoms' charges, and gives any maximum of the density on a bond between two like atoms of a non-metal or metalloid to those atoms.", "Electrons between the atoms, as in an electride, count as an atom's unless the density has a maximum there."], "values": {"mean_charges_e": {"La": 1.69, "Pd": -0.13, "Se": -0.59}, "mean_basin_volumes_Å3": {"La": 21.2, "Pd": 17.0, "Se": 19.4}}, "structure": {"cell": {"a": 7.821, "c": 4.185}, "sites": [["La", "2a", 0, 0, 0], ["Pd", "8i", 0.1503, 0.5995, 0], ["Se", "4f", 0.2838, 0.2838, 0]], "relaxed_in": "r²SCAN", "starting_structure": "a calculated one from the Alexandria database"}, "ground_state": {"method": "r²SCAN", "program": "our DFT code", "energy_above_hull_meV_per_atom": 71, "magnetic_order": "none"}, "run_times": {"this_property": ["Our DFT code, r²SCAN single point with Bader charges (14 atoms, 350 k-points): 30 s on 4 vCPUs (AMD EPYC)."]}}